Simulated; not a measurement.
{"formula": "MgAuGa2", "space_group": "Cmcm", "property": "relaxed structure and formation energy", "method": {"name": "r²SCAN", "program": "our DFT code", "known_error": "On alloys and other crystals with few anions or none in our tests, it missed measured formation enthalpies by 0.05 eV per atom and volumes by 1.5% on average. Its competing phases and elements may have used any of our builds. Put on one zero, their energies agreed within 0.13 meV per atom in nine of ten, but about one magnetic run in fifty ended in another state."}, "notes": ["The values with spin–orbit coupling rest on a further run, with no atom moved. All the others leave it out. In our tests on six compounds, our DFT code and VASP differed by 0.01 eV per atom on average in the coupling's effect on the formation energy.", "The hull is built from a list of measured and predicted phases of these elements, in the same method. Most of those were relaxed by a learned potential and then loosely by DFT, which in a few left the potential's cell as it was.", "In our tests the cohesive energies of 22 transition metals missed by 0.4 eV per atom on average, and a compound carries its elements' errors in proportion.", "The states at the Fermi level are averaged over about 0.1 eV.", "The formation energy is relative to hcp Mg, fcc Au and α-Ga."], "values": {"formation_energy_eV_per_atom": -0.315, "energy_above_hull_meV_per_atom": 20, "cohesive_energy_eV_per_atom": 3.02, "band_gap_eV": 0.0, "states_at_fermi_level_per_eV_per_atom": 0.28, "unenhanced_sommerfeld_coefficient_mJ_per_K2_per_mol_of_atoms": 0.65, "density_g_per_cm3": 8.36, "volume_Å3_per_atom": 17.91, "magnetic_order": "none", "formation_energy_with_spin_orbit_eV_per_atom": -0.335, "band_gap_with_spin_orbit_eV": 0.0, "states_at_fermi_level_with_spin_orbit_per_eV_per_atom": 0.28, "dimensions_of_bonding": 3, "is_polar": false, "nearest_neighbours_Å": {"Ga–Ga": 2.57, "Au–Ga": 2.65, "Mg–Au": 2.72}, "neighbours": {"Mg": "3 Au (1 at 2.72 and 2 at 2.89 Å) and 10 Ga (4 at 3.05, 2 at 3.10 and 4 at 3.23 Å)", "Au": "6 Ga at 2.65 Å and 3 Mg (1 at 2.72 and 2 at 2.89 Å)", "Ga": "4 Ga (1 at 2.57, 1 at 2.93 and 2 at 3.15 Å), 3 Au at 2.65 Å and 5 Mg (2 at 3.05, 1 at 3.10 and 2 at 3.23 Å)"}, "shortest_distances_of_other_pairs_Å": {"Mg–Mg": 3.94}, "lowest_mixture_of_other_formulas": [{"formula": "MgAuGa", "space_group": "P-62m", "share_of_atoms": 0.75, "formation_energy_eV_per_atom": -0.447, "structure_is_from": "the Materials Project"}, {"formula": "Ga", "share_of_atoms": 0.25}], "energy_above_that_mixture_meV_per_atom": 20}, "structure": {"cell": {"a": 4.173, "b": 9.426, "c": 7.285}, "sites": [["Mg", "4c", 0, 0.0797, 0.25], ["Au", "4c", 0, 0.7911, 0.25], ["Ga", "8f", 0, 0.3693, 0.0489]], "relaxed_in": "r²SCAN", "before_relaxation": {"source": "a calculated one from the Alexandria database", "space_group": "P2_1/m", "cell": {"a": 4.134, "b": 7.647, "c": 5.135, "beta": 112.76}, "sites": [["Mg", "2e", 0.0837, 0.25, 0.1551], ["Au", "2e", 0.7903, 0.25, 0.5768], ["Ga", "4f", 0.3651, 0.0464, 0.7329]]}}, "notes_on_the_results": {"notes": ["DFT reaches this structure both by itself and after a learned potential has taken the relaxation's first steps. No distortion of lower symmetry was looked for, except any that an order of spins or orbitals brings, so the crystal may be unstable against one.", "The crystal's relaxation began in space group P2_1/m with 8 atoms in the primitive cell, and ended within 0.03 Å of the higher symmetry of space group Cmcm.", "No other structure of this formula was found to lie lower.", "No moments survive from a start with parallel spins."]}, "run_times": {"relaxation_and_ground_state": ["The learned potential PET-MAD, first guess at the structure, which DFT may not use (8 atoms): 14 s on 4 vCPUs (AMD EPYC).", "Our DFT code, r²SCAN single point, 4 runs (8 atoms): from 12 s (72 k-points, spin-polarised) to 24 s (224 k-points, spin-polarised, light settings) on 4 vCPUs (AMD EPYC), summing to 63 s.", "Our DFT code, r²SCAN relaxation, 2 runs (8 atoms): 20 s (264 k-points, 10 steps) and 29 s (640 k-points, 9 steps) on 16 vCPUs (AMD EPYC).", "Our DFT code, r²SCAN relaxation (8 atoms, 108 k-points, 5 steps): 17 s on 4 vCPUs (AMD EPYC).", "Our DFT code, r²SCAN single point with band energies (8 atoms, 320 k-points, bands at 468 k-points): 13 s on 16 vCPUs (AMD EPYC).", "Our DFT code, r²SCAN single point with density of states (8 atoms, 126 k-points, 1,008-point k-mesh for the density of states): 9 s on 16 vCPUs (AMD EPYC).", "Our DFT code, r²SCAN+SOC single point with density of states (8 atoms, 126 k-points, 1,008-point k-mesh for the density of states): 30 s on 16 vCPUs (AMD EPYC).", "Together these used 33 vCPU-minutes."]}}